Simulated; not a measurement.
{"property": "adsorption energy", "adsorbate": "thiophene", "adsorbate_name": "thiophene", "adsorbate_formula": "C4H4S", "surface": "bare Ru(0001)", "series": ["Adsorption of aromatic rings on bare Ru(0001), changing the ring", "Adsorption of thiophene on the close-packed faces of bare metals, changing the metal", "Adsorption of thiophene on the metals, nitrides and oxides that meet in selective deposition, changing the surface", "Adsorption of thiophene on Ru(0001), changing how the surface is ended"], "definition": "The energy of the slab with one adsorbate, less those of the relaxed clean slab and the free adsorbate, so that a negative one means binding. It has no zero-point, thermal or spin–orbit term.", "method": "Plane-wave PAW DFT, with a dipole correction and Gaussian smearing of 0.2 eV, extrapolated to none. r²SCAN+rVV10 relaxed the slabs at a cutoff of 570 eV with a shifted 2×2 mesh, and their energies are single points with a shifted 3×3 mesh. rev-vdW-DF2 and vdW-DF2 each relaxed the lowest structure and its references again, with no search of its own (so a looser form may be lower in it) and with the slab scaled to its own lattice, at 510 eV (570 for vdW-DF2). The free adsorbate is in a box, at Γ with 0.01 eV of smearing, relaxed from a conformer that the learned potential OrbMol chose. The DFT code's cutoffs are the middle of a smooth edge, and its single points have its search for lower electronic states. The slab's runs have no spin.", "slab": "The slab was cut from the bulk crystal, with 4 atomic layers. The lowest 2 are held at the bulk's places. Its cell has 64 Ru, and one adsorbate on one side, which is 0.99 per nm².", "search": "The learned potential PET-MAD with D3 and another learned potential proposed poses from 240 starts and 64 further moves. DFT took a few steps in 9 trials, and went on to relax 4. The search was for the whole molecule, and didn't look for its reactions, whose products may lie much lower. Starts were put in contact, so a barrier may lie between the gas and a structure here.", "known_errors": "Against 16 measured energies of NH₃ and small organic molecules on Cu, Ag, Au and Pt, r²SCAN+rVV10 failed our check. It missed them by 0.22 eV on average (31% of their mean), always binding too strongly, and changes between like cases by 0.22 eV (42%). The other methods' errors in the energies were 11% in rev-vdW-DF2, 34% in vdW-DF2 and 55% in RPBE (4 cases). Against the RPA on its own structures, on Cu, Ru, Mo and TiN, r²SCAN+rVV10 bound molecules more strongly by 0.42 eV on average (44%, in 38 cases), and atoms and radicals by 0.45 eV (12%, in 17). rev-vdW-DF2 did so by 21% and 13%. In 70 random cases, two searches that were at least as thorough as this one differed by over 0.05 eV in five (by up to 1.2 eV, or about 50%), and in a sixth only one of them found a minimum with the molecule whole. So a lower structure is missed in a few per cent or more. In 25 cases, 1.3 to 2 times the area moved the energy by 0.02 eV on average (1%), and 0.19 at most. On ten metallic faces two more held layers moved CO's and O's energies by 0.06 eV on average (2%), and by 0.13 at most.", "adsorption_energy_eV": {"r²SCAN+rVV10": -2.95, "rev-vdW-DF2": -2.68, "vdW-DF2": -1.18}, "agreement": "The 3 functionals agree on the sign. They span 1.77 eV, or 60% of r²SCAN+rVV10's value.", "lower_product_from_another_start": {"about": "So in r²SCAN+rVV10 the whole adsorbate is at best metastable. The barrier to this wasn't calculated and may be high, and other products may lie lower.", "binding": "Its S is bonded to 2 Ru of the surface; 1 of its C is bonded to 3 Ru of the surface; 3 of its C are each bonded to 1 Ru of the surface; 1 of its H is bonded to 1 Ru of the surface. It has rearranged. Within the adsorbate 1 S–C bond opened.", "energy_from_the_same_zero_eV": {"r²SCAN+rVV10": -4.19, "rev-vdW-DF2": -3.83, "vdW-DF2": -2.07}}, "log10_of_the_desorption_rate_per_s": {"about": "Only an estimate, which takes the binding energy for the barrier. Its prefactor of 1e16 per second is assumed, and could be off by two or three powers of ten. Each 0.1 eV of error in the energy is about another, and r²SCAN+rVV10 mostly binds too strongly, so the true rate is probably higher, and may lie outside the range. A reaction may come first.", "150 °C": {"r²SCAN+rVV10": -19, "range_over_the_functionals": [-19, 2]}, "300 °C": {"r²SCAN+rVV10": -10, "range_over_the_functionals": [-10, 6]}}, "in_r²SCAN+rVV10": {"geometry": {"about": "A bond here is a distance within 0.4 Å of the sum of two covalent radii, or 0.3 Å with H.", "binding": "Its S is bonded to 1 Ru of the surface; 4 of its C are each bonded to 1 Ru of the surface.", "bonds_to_the_surface": {"adsorbate S (which had bonds to 2 C) to surface Ru": {"ang": [2.35], "bond_index_ICOBI": [0.46]}, "adsorbate C (which had bonds to 1 C, 1 H and 1 S) to surface Ru": {"ang": [2.14, 2.14], "bond_index_ICOBI": [0.48, 0.48]}, "adsorbate C (which had bonds to 2 C and 1 H) to surface Ru": {"ang": [2.25, 2.26], "bond_index_ICOBI": [0.36, 0.35]}}, "height_of_its_lowest_C_over_the_outermost_Ru_ang": 2.16, "its_most_changed_bonds_free_and_adsorbed_ang": {"S–C": [[1.709, 1.805], [1.709, 1.805]], "C–C": [[1.368, 1.431], [1.368, 1.43], [1.417, 1.464]]}, "largest_move_in_the_slab_but_for_H_ang": {"Ru": 0.14}, "shortest_distance_to_its_periodic_images_ang": 6.35}, "parts_of_the_energy_eV": {"straining_the_slab": 0.32, "straining_the_adsorbate": 1.23, "between_its_periodic_images_without_the_slab": 0.0, "joining_the_two_in_those_shapes": -4.5}, "rVV10's_term_within_the_whole_eV": -0.65, "bader_charges_e": {"net_on_the_adsorbate's_atoms": -0.35, "at_its_closest_bonds_before_and_after": {"adsorbate S (which had bonds to 2 C)": [0.26, 0.09], "adsorbate C (which had bonds to 1 C, 1 H and 1 S)": [-0.24, -0.25], "adsorbate C (which had bonds to 2 C and 1 H)": [0.01, -0.11], "surface Ru": [-0.06, 0.05]}}, "dipole_of_the_free_adsorbate_debye": 0.51, "work_function_clean_and_covered_eV": [5.15, 4.23], "d_band_centre_of_the_clean_site_from_the_fermi_level_eV": {"Ru": -1.59}, "other_relaxed_structures": [{"binding": "4 of its C are each bonded to 1 Ru of the surface; its S is bonded to 1 Ru of the surface.", "closest_bonds": ["adsorbate C (which had bonds to 1 C, 1 H and 1 S) to surface Ru, 2.10 Å", "adsorbate C (which had bonds to 1 C, 1 H and 1 S) to surface Ru, 2.10 Å"], "energy_from_the_same_zero_eV": -2.84}], "structure": {"about": "In Å, from the slab's nearest atom, with z along the outward normal.", "cell_ang": [[10.788, 0.0, 0.0], [-5.394, 9.343, 0.0], [0.0, 0.0, 27.0]], "adsorbate": ["C -2.13 -0.71 2.04", "C -0.66 -0.72 2.04", "C -0.08 0.58 2.05", "S -1.37 1.85 2.18", "C -2.68 0.61 2.05", "H -2.68 -1.55 2.44", "H -0.13 -1.58 2.43", "H 0.84 0.82 2.56", "H -3.60 0.86 2.55"], "nearest_atoms_of_the_slab": ["Ru 0.00 0.00 0.00", "Ru -2.75 0.00 0.00", "Ru -1.37 2.35 -0.12", "Ru -1.38 -2.35 -0.15", "Ru -4.10 -2.36 -0.15", "Ru 1.35 -2.36 -0.16", "Ru -4.11 2.34 -0.15", "Ru 1.36 2.34 -0.15", "Ru 2.70 -0.02 -0.15", "Ru -5.45 -0.02 -0.15"]}}, "as_the_other_functionals_relaxed_it": {"rev-vdW-DF2": {"lattice_longer_by_percent": 0.5, "bond_from_its_S_to_Ru_ang": 2.36}, "vdW-DF2": {"lattice_longer_by_percent": 3.6, "bond_from_its_S_to_Ru_ang": 2.45}}, "orbital_levels_from_the_vacuum_eV": {"about": "An empty level within 1.2 eV of the vacuum is left out.", "r²SCAN+rVV10": {"free_adsorbate": {"highest_filled": -6.04}}}, "runs_below": "They are those on the slab with its adsorbate, and any that ran out of memory. The references' had like inputs, and are left out with their warnings. The first steps were stopped after six on purpose, which the DFT code can call a failure.", "run_times": ["relaxations with a learned potential, and not DFT (73 atoms): 61 s on one shared H100.", "search for poses with the learned potential PET-MAD-S 1.6.0 and D3 (73 atoms): 1,176 s on 16 vCPUs (AMD EPYC).", "r²SCAN+rVV10 first steps from several poses in the DFT code, 3 runs (73 atoms): 237 to 876 s each on 8 vCPUs (AMD EPYC).", "r²SCAN+rVV10 relaxation, 3 runs (73 atoms): 211 to 259 s each on 8 vCPUs (AMD EPYC).", "r²SCAN+rVV10 single point, 5 runs (73 atoms): 395 to 816 s each on 8 vCPUs (AMD EPYC).", "rev-vdW-DF2 relaxation, 2 runs (73 atoms): 181 to 224 s each on 8 vCPUs (AMD EPYC).", "rev-vdW-DF2 single point, 2 runs (73 atoms): 100 to 104 s each on 8 vCPUs (AMD EPYC).", "vdW-DF2 relaxation, 2 runs (73 atoms): 386 to 447 s each on 8 vCPUs (AMD EPYC).", "vdW-DF2 single point, 2 runs (73 atoms): 120 to 121 s each on 8 vCPUs (AMD EPYC)."]}